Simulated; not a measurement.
{"subject": "A step of wet etching: the Si–Ge bond of Si(GeH₃)₂F–GeH₃, attacked in water by OH⁻, with 3 further water molecules", "context": "The cluster is a free molecule that stands for one site of SiGe, with no lattice to hold it. The etchant is met in TMAH, KOH and ammonia baths. Clusters and etchants are crossed systematically, so this needn't be a workable etch, and one step's rate isn't a film's etch rate.", "cluster_smiles": "F[Si:1]([GeH3])([GeH3])[GeH3:2]", "etchant_smiles": "[OH-:3]", "numbered_atoms": "1 is the centre, 2 leaves it, and 3 or an atom like it attacks. Protons on N, O, S and halogens are free to move, so the names are of the starting forms.", "total_charge": -1, "method": {"search": "A learned potential (OrbMol-v2), with a correction for the solvent that we fitted to DFT, searched at random for the complexes, intermediates and saddles, with protons passing directly or by way of the other molecules. It kept only paths on which the named etchant breaks the named bond, though a water may bind the centre too, and which leave the cluster's other bonds whole. So an attack by another of the molecules, on another bond or on a capping group may be faster. Most of that search ran on a quicker network that we taught to copy the potential, which then refined the lowest. All structures are closed shells, so no path by way of radicals, or of the solid's own electrons and holes, was searched.", "structures_and_vibrations": "B3LYP-D4 in PySCF, in a C-PCM continuum of water with SMD's radii (but at least 2 Å for metals), then converged the lowest candidates, followed each saddle downhill to both its ends by relaxations in short steps, and gave the vibrations, by differences of its forces. Its basis is def2-SVP on H to F, and def2-TZVP on heavier atoms without the main groups' f functions, with diffuse functions on N, chalcogens and halogens. Every structure, vibration and energy here is from DFT or beyond. ", "energies": "Final energies are single points by PySCF, in the def2-TZVPD basis with density fitting, in SMD's continuum of water at 25 °C, with SMD18's radii for Br and I and at least 2 Å for each metal. Elements past Kr have def2's scalar-relativistic core potentials, and there is no other relativity, no spin–orbit coupling and no counterpoise correction. The second continuum is C-PCM, with 1.2 times the van der Waals radii (1.32 Å for H, and at least 2.4 Å for metals) and no surface tensions. The values in a vacuum are on the same structures. There most ions with two or more negative charges don't bind their last electrons, which only the basis holds in. CCSD(T) is a composite estimate of its basis limit in a vacuum, with ωB97M-V's solvation energy added: Hartree–Fock in quadruple zeta, MP2's correlation extrapolated from triple and quadruple zeta (both by PySCF), and Psi4's DLPNO-CCSD(T) less its local MP2 in triple zeta, with its normal cut-offs, but for a tight one on pairs and looser ones on triples. The bases are jun-cc-pV(n+d)Z for H, B to F and Al to Cl, cc-pwCVnZ for the d block, and aug-cc-pwCVnZ less its highest diffuse shell for the heavier p block, with core potentials from Cu on. The d block's outer cores and the heavier p block's d shells are correlated, and other cores are frozen. On 14 small reactions of ours, the local approximation was 0.014 eV (0.6% of their mean size) from canonical CCSD(T) on average, and at most 0.04 eV (3%), and bound every complex a little too weakly.", "charges_and_bond_orders": "Charges, Wiberg's bond orders (both in intrinsic atomic orbitals) and frontier levels are ωB97M-V's in SMD. Atoms are numbered by their lines in that point's own structure, and angles are in degrees.", "free_energies": "A free energy adds to each method's energy the zero-point and thermal terms of a rigid rotor and harmonic oscillator, with Grimme's free-rotor entropy for soft modes, at 1 mol/L. Each state is the lowest arrangement that was found for it, with no symmetry number or entropy of conformers, so values are for one bond. Changes of conformer and of hydrogen bonds, the moves of protons away from an intermediate's centre or within the reactants' and products' complexes, and a metal's uptake of water are all taken to be fast.", "barriers_and_rates": "The barrier is the largest rise in free energy along the path, from the separate reactants, their complex, or any intermediate that is reached before that rise's top. B3LYP-D4, with estimated thermal terms, judges which minima off the path are so reached. But where such a minimum seemed deep enough to raise the barrier, and its way in lay within about 30 kJ/mol of that top, ωB97M-V at 25 °C settles it for all methods. Every method's barrier is along the path that is lowest by ωB97M-V, which needn't be its own lowest. Rates are Eyring's, with no tunnelling or recrossing. The continuum is that of pure water at 25 °C at every temperature, which is a rough stand-in for a hot or concentrated bath, and its own entropy is counted in the energy. Bringing molecules together costs a gas's entropy here, so a barrier from the separate reactants probably grows too fast with temperature, by roughly 15 kJ/mol in 100 K, and these rates give no reliable activation energy."}, "known_errors": "These calculations missed their check against measurements, in every method. On 31 measured rates of molecules in water, ωB97M-V's barriers are 13 kJ/mol (17%) off on average, which is over a hundredfold in rate. It orders 49 of 53 clearly different pairs of molecules' rates rightly, but its differences are about as far off as the measured ones are large. Against 19 etch rates of Si, Ge and their compounds, each taken as one site's barrier, it's 27 kJ/mol (30%) off, and orders only 16 of 21 clear pairs rightly, so it doesn't predict selectivities. Its 22 activation energies are 30 kJ/mol (51%) too low on average. No molecule tested an oxidation, fluoride's attack on Si, or any bond of Si or Ge but Si–O, and nothing tested HfO₂, ZrO₂, a low-k film or any III–V compound but AlN. For bonds of Ge, ωB97M-V rightly makes SiGe slower than Si in TMAH, but with a barrier 40 kJ/mol (46%) too high. That of Ge in H₂O₂ is 57 (83%) too high, which wrongly makes it slower than Si there, though it really etches far faster. Water's own path also runs in such a bath, so a barrier above water's doesn't mean that this etchant slows the step. In our own tests, three new searches in place of the one, with an earlier and less thorough way of following them up, moved 102 barriers by 4 kJ/mol (6%) on average, 13 of them by over 10, and by at most 26. Converging and vibrating the structures again in a triple-zeta basis on every atom moved 21 smaller cases' barriers by 1.2 kJ/mol (1.4%) on average, and by at most 4. The forces leave out the grid's response. Adding it, on a finer grid, moved 34 structures' free energies by 0.3 kJ/mol on average (0.4% of a typical barrier), and by at most 3.", "separate_reactants": {"about": "The zero of every level is the cluster alone at 1 mol/L, and the etchant together with its waters at 1 mol/L, each in the continuum.", "cluster": {"centre": "Si2", "centre's_charge": 0.66, "centre's_neighbours": [{"atoms": "Si2–Ge5", "group": "GeH₃, which leaves", "length_ang": 2.396, "bond_order": 0.96, "charge": 0.22}, {"atoms": "Si2–F1", "group": "F", "length_ang": 1.655, "bond_order": 0.59, "charge": -0.59, "hydrogen_bonds_accepted": 0, "angle_from_the_leaving_atom": 107}, {"atoms": "Si2–Ge3", "group": "GeH₃", "length_ang": 2.396, "bond_order": 0.96, "charge": 0.22, "angle_from_the_leaving_atom": 111}, {"atoms": "Si2–Ge4", "group": "GeH₃", "length_ang": 2.395, "bond_order": 0.96, "charge": 0.22, "angle_from_the_leaving_atom": 112}], "highest_filled_eV": -9.369, "lowest_empty_eV": 0.853}, "etchant_with_its_waters": {"molecules": "OH⁻ + 3 H₂O", "highest_filled_eV": -9.85}}, "mechanism": "associative: the centre takes a new group, and the bond breaks afterwards", "lowest_path_found": [{"point": "the reactants' complex", "molecules": "Ge₃SiH₉F + OH⁻ + 3 H₂O", "free_energy_at_25_C_kJ_per_mol": {"ωB97M-V": 27.7, "PBE0-D3(BJ)": 34.2, "r²SCAN-D4": 29.8, "LC-ωPBE-D3(BJ)": 31.7, "ωB97M-V in C-PCM": 28.5}, "energy_without_thermal_terms_by_ωB97M-V_kJ_per_mol": -39.5, "centre": "Si2", "centre's_charge": 0.66, "centre's_neighbours": [{"atoms": "Si2–Ge5", "group": "GeH₃, which leaves", "length_ang": 2.394, "bond_order": 0.96, "charge": 0.22}, {"atoms": "Si2–F1", "group": "F", "length_ang": 1.686, "bond_order": 0.53, "charge": -0.63, "hydrogen_bonds_accepted": 0, "angle_from_the_leaving_atom": 101}, {"atoms": "Si2–Ge3", "group": "GeH₃", "length_ang": 2.394, "bond_order": 0.96, "charge": 0.22, "angle_from_the_leaving_atom": 116}, {"atoms": "Si2–Ge4", "group": "GeH₃", "length_ang": 2.391, "bond_order": 0.96, "charge": 0.23, "angle_from_the_leaving_atom": 116}]}, {"point": "saddle 1", "what": "Between the two ends of its descents, Si2–O7 forms, H20 moves from O7 to O8 and H22 moves from O8 to O6.", "unstable_mode_per_cm": "894i", "that_mode_mostly_changes": ["O8–H22", "O6–H22"], "free_energy_at_25_C_kJ_per_mol": {"ωB97M-V": 32.7, "PBE0-D3(BJ)": 36.9, "r²SCAN-D4": 29.6, "LC-ωPBE-D3(BJ)": 37.3, "ωB97M-V in C-PCM": 27.3}, "energy_without_thermal_terms_by_ωB97M-V_kJ_per_mol": -28.8, "centre": "Si2", "centre's_charge": 0.66, "centre's_neighbours": [{"atoms": "Si2–Ge5", "group": "GeH₃, which leaves", "length_ang": 2.392, "bond_order": 0.96, "charge": 0.22}, {"atoms": "Si2–F1", "group": "F", "length_ang": 1.689, "bond_order": 0.52, "charge": -0.63, "hydrogen_bonds_accepted": 0, "angle_from_the_leaving_atom": 101}, {"atoms": "Si2–Ge3", "group": "GeH₃", "length_ang": 2.393, "bond_order": 0.96, "charge": 0.22, "angle_from_the_leaving_atom": 116}, {"atoms": "Si2–Ge4", "group": "GeH₃", "length_ang": 2.391, "bond_order": 0.96, "charge": 0.23, "angle_from_the_leaving_atom": 116}, {"atoms": "Si2–O7", "group": "OH₂", "length_ang": 2.549, "bond_order": 0.13, "charge": -0.81, "hydrogen_bonds_accepted": 0, "angle_from_the_leaving_atom": 78}], "other_changing_bonds": [{"atoms": "O6–H22", "length_ang": 1.207, "bond_order": 0.44}, {"atoms": "O8–H22", "length_ang": 1.223, "bond_order": 0.43}]}, {"point": "intermediate 1", "what": "an adduct", "molecules": "Ge₃SiH₁₀OF⁻ + 3 H₂O", "free_energy_at_25_C_kJ_per_mol": {"ωB97M-V": -23.0, "PBE0-D3(BJ)": -14.4, "r²SCAN-D4": -19.8, "LC-ωPBE-D3(BJ)": -11.2, "ωB97M-V in C-PCM": -35.2}, "energy_without_thermal_terms_by_ωB97M-V_kJ_per_mol": -94.5, "centre": "Si2", "centre's_charge": 0.89, "centre's_neighbours": [{"atoms": "Si2–Ge5", "group": "GeH₃, which leaves", "length_ang": 2.405, "bond_order": 0.91, "charge": 0.16}, {"atoms": "Si2–F1", "group": "F", "length_ang": 1.809, "bond_order": 0.37, "charge": -0.65, "hydrogen_bonds_accepted": 1, "angle_from_the_leaving_atom": 90}, {"atoms": "Si2–Ge3", "group": "GeH₃", "length_ang": 2.407, "bond_order": 0.9, "charge": 0.14, "angle_from_the_leaving_atom": 117}, {"atoms": "Si2–Ge4", "group": "GeH₃", "length_ang": 2.532, "bond_order": 0.74, "charge": -0.0, "angle_from_the_leaving_atom": 92}, {"atoms": "Si2–O6", "group": "OH", "length_ang": 1.714, "bond_order": 0.67, "charge": -0.87, "hydrogen_bonds_accepted": 1, "angle_from_the_leaving_atom": 122}]}, {"point": "held point 1", "what": "No lower saddle was found for this part, in which Si2–Ge5 breaks. In its place this is the structure relaxed with Si2–Ge5 held apart, from which DFT falls to the bonded side when it's let go.", "force_left_on_that_bond_eV_per_ang": 0.09, "free_energy_at_25_C_kJ_per_mol": {"ωB97M-V": -12.8, "PBE0-D3(BJ)": 0.9, "r²SCAN-D4": -5.4, "LC-ωPBE-D3(BJ)": 15.6, "ωB97M-V in C-PCM": -19.2}, "energy_without_thermal_terms_by_ωB97M-V_kJ_per_mol": -86.5, "centre": "Si2", "centre's_charge": 1.17, "centre's_neighbours": [{"atoms": "Si2–Ge5", "group": "GeH₃, which leaves", "length_ang": 3.907, "bond_order": 0.05, "charge": -0.4}, {"atoms": "Si2–F1", "group": "F", "length_ang": 1.649, "bond_order": 0.58, "charge": -0.6, "hydrogen_bonds_accepted": 0, "angle_from_the_leaving_atom": 176}, {"atoms": "Si2–Ge3", "group": "GeH₃", "length_ang": 2.4, "bond_order": 0.93, "charge": 0.17, "angle_from_the_leaving_atom": 76}, {"atoms": "Si2–Ge4", "group": "GeH₃", "length_ang": 2.4, "bond_order": 0.93, "charge": 0.17, "angle_from_the_leaving_atom": 72}, {"atoms": "Si2–O6", "group": "OH", "length_ang": 1.646, "bond_order": 0.78, "charge": -0.9, "hydrogen_bonds_accepted": 1, "angle_from_the_leaving_atom": 80}]}, {"point": "intermediate 2", "what": "an intermediate with the bond broken and a new group on the centre", "molecules": "Ge₂SiH₇OF + GeH₃⁻ + 3 H₂O", "free_energy_at_25_C_kJ_per_mol": {"ωB97M-V": -22.5, "PBE0-D3(BJ)": -8.9, "r²SCAN-D4": -15.5, "LC-ωPBE-D3(BJ)": 2.4, "ωB97M-V in C-PCM": -31.5}, "energy_without_thermal_terms_by_ωB97M-V_kJ_per_mol": -88.4, "centre": "Si2", "centre's_charge": 1.17, "centre's_neighbours": [{"atoms": "Si2–Ge5", "group": "GeH₃, which leaves", "length_ang": 4.381, "bond_order": 0, "charge": -0.42}, {"atoms": "Si2–F1", "group": "F", "length_ang": 1.648, "bond_order": 0.59, "charge": -0.6, "hydrogen_bonds_accepted": 0, "angle_from_the_leaving_atom": 160}, {"atoms": "Si2–Ge3", "group": "GeH₃", "length_ang": 2.401, "bond_order": 0.92, "charge": 0.16, "angle_from_the_leaving_atom": 68}, {"atoms": "Si2–Ge4", "group": "GeH₃", "length_ang": 2.395, "bond_order": 0.94, "charge": 0.19, "angle_from_the_leaving_atom": 67}, {"atoms": "Si2–O6", "group": "OH", "length_ang": 1.645, "bond_order": 0.8, "charge": -0.91, "hydrogen_bonds_accepted": 1, "angle_from_the_leaving_atom": 93}], "imaginary_modes_counted_as_real_per_cm": ["9i"]}, {"point": "saddle 2", "what": "Between the two ends of its descents, H19 moves from O6 to Ge5.", "unstable_mode_per_cm": "1210i", "that_mode_mostly_changes": ["O6–H19", "Ge5–H19"], "free_energy_at_25_C_kJ_per_mol": {"ωB97M-V": -11.3, "PBE0-D3(BJ)": -5.5, "r²SCAN-D4": -19.4, "LC-ωPBE-D3(BJ)": 5.8, "ωB97M-V in C-PCM": -21.8}, "energy_without_thermal_terms_by_ωB97M-V_kJ_per_mol": -63.8, "centre": "Si2", "centre's_charge": 1.17, "centre's_neighbours": [{"atoms": "Si2–Ge5", "group": "GeH₃, which leaves", "length_ang": 4.089, "bond_order": 0, "charge": -0.14}, {"atoms": "Si2–F1", "group": "F", "length_ang": 1.649, "bond_order": 0.58, "charge": -0.6, "hydrogen_bonds_accepted": 0, "angle_from_the_leaving_atom": 105}, {"atoms": "Si2–Ge3", "group": "GeH₃", "length_ang": 2.398, "bond_order": 0.93, "charge": 0.16, "angle_from_the_leaving_atom": 145}, {"atoms": "Si2–Ge4", "group": "GeH₃", "length_ang": 2.402, "bond_order": 0.91, "charge": 0.15, "angle_from_the_leaving_atom": 73}, {"atoms": "Si2–O6", "group": "OH", "length_ang": 1.624, "bond_order": 0.86, "charge": -0.94, "hydrogen_bonds_accepted": 2, "angle_from_the_leaving_atom": 43}], "other_changing_bonds": [{"atoms": "Ge5–H19", "length_ang": 1.864, "bond_order": 0.53}, {"atoms": "O6–H19", "length_ang": 1.231, "bond_order": 0.39}]}, {"point": "the products' complex", "molecules": "Ge₂SiH₆OF⁻ + GeH₄ + 3 H₂O", "free_energy_at_25_C_kJ_per_mol": {"ωB97M-V": -95.7, "PBE0-D3(BJ)": -76.6, "r²SCAN-D4": -90.7, "LC-ωPBE-D3(BJ)": -84.6, "ωB97M-V in C-PCM": -97.6}, "energy_without_thermal_terms_by_ωB97M-V_kJ_per_mol": -157.2, "centre": "Si2", "centre's_charge": 1.21, "centre's_neighbours": [{"atoms": "Si2–Ge5", "group": "GeH₄, which leaves", "length_ang": 4.543, "bond_order": 0, "charge": 0.38}, {"atoms": "Si2–F1", "group": "F", "length_ang": 1.659, "bond_order": 0.56, "charge": -0.61, "hydrogen_bonds_accepted": 0}, {"atoms": "Si2–Ge3", "group": "GeH₃", "length_ang": 2.411, "bond_order": 0.88, "charge": 0.11}, {"atoms": "Si2–Ge4", "group": "GeH₃", "length_ang": 2.408, "bond_order": 0.88, "charge": 0.11}, {"atoms": "Si2–O6", "group": "O", "length_ang": 1.588, "bond_order": 1.01, "charge": -1.07, "hydrogen_bonds_accepted": 2}]}], "barrier": {"at_25_C_kJ_per_mol": {"ωB97M-V": 32.7, "PBE0-D3(BJ)": 36.9, "r²SCAN-D4": 29.8, "LC-ωPBE-D3(BJ)": 37.3, "ωB97M-V in C-PCM": 28.5}, "range_over_the_methods_kJ_per_mol": 8.8, "that_range_as_percent_of_ωB97M-V's_barrier": 27, "by_ωB97M-V_it_runs": "from the separate reactants to saddle 1", "its_parts_by_ωB97M-V_kJ_per_mol": {"energy_in_a_vacuum": -96.6, "the_continuum": 67.8, "zero_point_energy": 2.9, "thermal_enthalpy": -2.7, "minus_T_times_entropy": 61.3}, "the_same_rise_by_the_structures'_B3LYP-D4_kJ_per_mol": 40.0}, "rates": [{"celsius": 25, "barrier_by_ωB97M-V_kJ_per_mol": 32.7, "log10_of_the_rate_per_second_with_1_mol_per_L_of_etchant": {"ωB97M-V": 7.1, "PBE0-D3(BJ)": 6.3, "r²SCAN-D4": 7.6, "LC-ωPBE-D3(BJ)": 6.3, "ωB97M-V in C-PCM": 7.8}, "log10_of_the_dilute_rate_constant_from_the_separate_reactants_by_ωB97M-V_L_per_mol_s": 7.1}, {"celsius": 80, "barrier_by_ωB97M-V_kJ_per_mol": 43.8, "log10_of_the_rate_per_second_with_1_mol_per_L_of_etchant": {"ωB97M-V": 6.4, "PBE0-D3(BJ)": 5.8, "r²SCAN-D4": 6.8, "LC-ωPBE-D3(BJ)": 5.7, "ωB97M-V in C-PCM": 7.1}}], "net_reaction": {"about": "That bond's reaction with the neutral reagent, between separate molecules in the continuum with no explicit water, each at 1 mol/L but for water, which is pure. Against eight measured equilibria, ωB97M-V's net reactions are 28 kJ/mol (109%) too favourable for the four in which HF replaces a borate's OH, and 6 (47%) off on average for the rest.", "smiles": "F[Si]([GeH3])([GeH3])[GeH3] + O >> O[Si](F)([GeH3])[GeH3] + [GeH4]", "free_energy_at_25_C_kJ_per_mol": {"ωB97M-V": -88.3, "PBE0-D3(BJ)": -70.5, "r²SCAN-D4": -83.8, "LC-ωPBE-D3(BJ)": -78.8, "CCSD(T)": -82.4, "ωB97M-V in C-PCM": -93.2}, "energy_without_thermal_terms_by_ωB97M-V_kJ_per_mol": -70.6}, "other_saddles_or_held_points": {"about": "These are the structures' own B3LYP-D4 energies, with no thermal terms, above the reactants' complex. None is on the paths above.", "list": [{"between": ["intermediate 2", "an intermediate with the bond broken and a new group on the centre"], "is_a_saddle": true, "energy_kJ_per_mol": -11.4, "changing_bonds_ang": ["Si–O 2.41"]}, {"between": ["the products' complex", "an intermediate with the bond broken and a new group on the centre"], "is_a_saddle": true, "energy_kJ_per_mol": -6.7, "changing_bonds_ang": ["Ge–H 1.87", "O–H 1.23"]}]}, "starts_in_the_search": 8759, "series": ["Si–GeH₃, with F or GeH₃ on the centre, in which what changes is the number of GeH₃ groups on the centre", "MF with three M′H₃ groups, one of which leaves, in which what changes is the elements M and M′", "Si(GeH₃)₂F–GeH₃ with each etchant"], "structures_ang": {"the separate cluster": ["F 1.258 -1.855 0.290", "Si 0.337 -0.497 0.077", "Ge -1.659 -1.155 -1.074", "Ge 1.637 1.043 -1.218", "Ge -0.161 0.382 2.250", "H -2.475 -2.159 -0.235", "H -1.324 -1.802 -2.434", "H -2.522 0.098 -1.321", "H 2.942 1.413 -0.484", "H 1.994 0.439 -2.591", "H 0.812 2.326 -1.440", "H 1.132 0.722 3.018", "H -0.990 1.671 2.082", "H -0.981 -0.627 3.080"], "the reactants' complex": ["F 2.446 -2.532 0.194", "Si 1.346 -1.316 -0.202", "Ge -0.731 -2.305 0.458", "Ge 1.699 -1.073 -2.554", "Ge 2.129 0.488 1.164", "O -1.656 1.519 1.092", "O -0.211 3.713 1.049", "O -0.293 0.559 -0.844", "O -3.752 0.287 0.077", "H -1.299 -1.618 1.718", "H -1.796 -2.197 -0.655", "H -0.545 -3.805 0.789", "H 2.322 0.299 -2.889", "H 2.659 -2.166 -3.082", "H 0.373 -1.192 -3.335", "H 2.260 1.803 0.367", "H 1.182 0.749 2.353", "H 3.522 0.146 1.743", "H -1.414 1.032 1.893", "H -0.768 2.867 1.085", "H 0.676 3.405 0.811", "H -0.840 0.932 -0.048", "H -0.955 0.217 -1.462", "H -3.400 -0.570 -0.209", "H -2.956 0.759 0.487"], "saddle 1": ["F -3.575 -0.484 -0.039", "Si -1.912 -0.373 -0.310", "Ge -1.184 0.703 1.700", "Ge -1.838 0.943 -2.305", "Ge -1.316 -2.677 -0.556", "O 3.071 0.846 1.520", "O 0.582 -0.218 -0.809", "O 2.295 -1.356 0.851", "O 1.815 2.251 -0.323", "H -0.075 -0.095 2.412", "H -0.645 2.121 1.418", "H -2.368 0.848 2.687", "H -0.948 2.191 -2.127", "H -3.254 1.428 -2.697", "H -1.278 0.131 -3.492", "H -2.573 -3.573 -0.459", "H -0.334 -3.129 0.545", "H -0.650 -2.946 -1.922", "H 0.923 0.703 -0.747", "H 1.185 -0.722 -0.177", "H 4.036 0.866 1.450", "H 2.713 -0.267 1.219", "H 1.837 -1.748 1.608", "H 1.159 2.782 0.151", "H 2.334 1.774 0.401"], "intermediate 1": ["F -2.123 -0.442 0.027", "Si -0.424 -0.799 0.538", "Ge 0.287 -0.974 -1.754", "Ge 1.945 -1.115 1.375", "Ge -1.164 -2.828 1.597", "O -0.430 0.700 1.369", "O 1.334 2.532 0.337", "O -2.592 1.887 -1.395", "O -0.032 2.845 -2.023", "H 1.472 -0.027 -2.070", "H 0.823 -2.405 -2.019", "H -0.795 -0.703 -2.831", "H 2.950 0.041 1.046", "H 2.687 -2.377 0.824", "H 2.111 -1.273 2.925", "H -2.510 -3.408 1.089", "H -0.111 -3.954 1.447", "H -1.337 -2.616 3.125", "H -1.285 1.158 1.319", "H 2.165 2.043 0.238", "H 0.727 1.885 0.771", "H -2.443 1.049 -0.914", "H -1.690 2.216 -1.609", "H -0.071 3.794 -2.213", "H 0.510 2.770 -1.199"], "held point 1": ["F 2.772 1.334 1.773", "Si 1.713 0.659 0.704", "Ge 1.330 2.406 -0.897", "Ge 2.776 -1.353 -0.056", "Ge -0.598 -0.993 -1.978", "O 0.378 0.371 1.622", "O -1.908 1.919 1.371", "O -3.227 -0.428 0.686", "O -1.008 -1.863 1.497", "H 1.930 2.040 -2.268", "H 2.015 3.711 -0.419", "H -0.171 2.705 -1.078", "H 3.158 -1.245 -1.544", "H 4.076 -1.588 0.753", "H 1.872 -2.585 0.140", "H -2.173 -0.643 -1.865", "H -0.759 -1.635 -3.445", "H -0.774 -2.418 -1.242", "H -1.050 1.450 1.497", "H -3.011 -0.539 -0.260", "H -1.769 2.457 0.576", "H -1.875 -1.430 1.293", "H -2.845 0.455 0.912", "H -0.090 -0.522 1.584", "H -0.759 -2.265 0.644"], "intermediate 2": ["F 2.639 2.108 -0.183", "Si 1.468 0.967 -0.381", "Ge 1.076 0.151 1.843", "Ge 2.291 -0.483 -2.100", "Ge -0.492 -2.951 -0.358", "O 0.137 1.730 -0.974", "O -2.098 -0.110 -1.285", "O -1.362 2.980 0.809", "O -2.922 0.779 1.175", "H 2.213 -0.784 2.300", "H -0.263 -0.599 1.949", "H 1.033 1.359 2.807", "H 3.339 -1.461 -1.538", "H 2.972 0.385 -3.183", "H 1.152 -1.281 -2.755", "H -0.745 -3.754 1.009", "H -0.051 -4.257 -1.182", "H 1.007 -2.538 0.025", "H -1.334 0.497 -1.350", "H -2.678 0.394 0.293", "H -1.686 -0.993 -1.078", "H -0.848 3.166 1.611", "H -0.414 2.263 -0.321", "H -2.477 0.207 1.819", "H -1.957 2.223 1.050"], "saddle 2": ["F 1.095 -0.601 -2.429", "Si 0.917 -0.615 -0.790", "Ge 2.629 0.827 0.068", "Ge 1.172 -2.912 -0.135", "Ge -2.842 -2.104 -0.177", "O -0.554 -0.036 -0.422", "O -1.158 2.431 -1.618", "O -0.762 1.498 1.842", "O 0.061 3.795 0.579", "H 2.527 2.246 -0.531", "H 4.036 0.276 -0.252", "H 2.504 0.942 1.601", "H 0.225 -3.850 -0.914", "H 2.621 -3.389 -0.382", "H 0.874 -3.072 1.370", "H -2.723 -3.150 0.998", "H -4.330 -1.627 0.043", "H -3.058 -3.095 -1.386", "H -1.482 -0.840 -0.337", "H -1.006 1.531 -1.254", "H -0.755 3.014 -0.940", "H -0.131 1.142 2.486", "H -0.694 0.895 1.060", "H 1.010 3.693 0.403", "H -0.176 2.999 1.117"], "the products' complex": ["F 3.046 1.038 -1.706", "Si 1.780 0.471 -0.794", "Ge 1.618 2.068 1.005", "Ge 2.581 -1.659 -0.006", "Ge -1.672 -0.248 2.069", "O 0.466 0.356 -1.678", "O -3.196 -0.575 -1.478", "O -0.773 -1.971 -1.859", "O -1.697 1.796 -1.228", "H 2.989 2.700 1.348", "H 1.100 1.405 2.301", "H 0.651 3.230 0.674", "H 3.833 -1.517 0.893", "H 2.972 -2.593 -1.178", "H 1.513 -2.403 0.826", "H -2.983 -1.053 2.010", "H -1.975 1.241 1.828", "H -1.038 -0.414 3.463", "H -0.265 -1.107 -1.789", "H -2.777 0.308 -1.367", "H -0.701 -0.761 1.000", "H -2.421 -1.167 -1.603", "H -0.531 -2.461 -1.059", "H -1.678 2.027 -0.288", "H -0.843 1.286 -1.381"]}, "run_times": ["search by a learned potential (OrbMol-v2) plus a model of solvation (25 atoms): 922 s on 32 vCPUs (AMD EPYC).", "convergence of saddles, with the descents to their ends, by B3LYP-D4 in C-PCM water, in PySCF, 5 runs (25 atoms): 454 to 1,185 s each on 8 vCPUs (AMD EPYC, Intel Xeon).", "relaxation of the lowest candidates by B3LYP-D4 in C-PCM water, in PySCF, 5 runs (14 to 25 atoms): 53 to 680 s each on 8 vCPUs (AMD EPYC, Intel Xeon).", "vibrations by B3LYP-D4 in C-PCM water, in PySCF, 9 runs (12 to 25 atoms): 107 to 1,412 s each on 16 vCPUs (AMD EPYC).", "def2-TZVPD single points in PySCF, in four functionals in SMD water, and in ωB97M-V also in C-PCM and a vacuum, 14 runs (3 to 25 atoms): 18 to 1,604 s each on 4 vCPUs (AMD EPYC, Intel Xeon).", "search by a learned potential (OrbMol-v2) plus a model of solvation, 3 runs (11 to 14 atoms): 29 to 298 s each on 16 vCPUs (AMD EPYC).", "relaxation of the lowest candidates by B3LYP-D4 in C-PCM water, in PySCF, 4 runs (3 to 12 atoms): 17 to 159 s each on 4 vCPUs (AMD EPYC).", "vibrations by B3LYP-D4 in C-PCM water, in PySCF, 3 runs (3 to 11 atoms): 7 to 101 s each on 4 vCPUs (AMD EPYC).", "search by a learned potential (OrbMol-v2) plus a model of solvation, 2 runs (3 to 5 atoms): 10 to 15 s each on 4 vCPUs (AMD EPYC)."]}